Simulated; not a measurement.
{"formula": "WBr2Cl2", "space_group": "C2/m", "property": "altermagnetism and spin splitting", "method": {"name": "r²SCAN+U+rVV10 (U = 3 eV on W)", "program": "dft", "known_error": "Its classing of a given order agreed with a second analysis for all 137 antiferromagnets in our tests, so it is as sure as the calculated order and structure."}, "notes": ["These values belong to the calculated collinear order, which may well not be the real one, and another order would have others.", "The values leave out spin–orbit coupling.", "The remaining notes are on the crystal's structure and ground state.", "The magnetic orders were compared without spin–orbit coupling, which is strong on W, and can change which is lowest.", "r²SCAN+U+rVV10 can choose the wrong magnetic order, or give one to a crystal that really has none.", "With a U, an order of the d orbitals can distort a crystal far more than it really does."], "caution": "The crystal's structure or ground state is in some doubt; see the notes after the results.", "values": {"is_altermagnet": false, "largest_spin_moment_within_a_sphere_μB": 1.21}, "structure": {"cell": {"a": 8.933, "b": 8.111, "c": 3.71, "beta": 91.45}, "sites": [["W", "2a", 0, 0, 0], ["Br", "4i", 0.2046, 0, 0.5044], ["Cl", "4g", 0, 0.2858, 0]], "relaxed_in": "r²SCAN+U+rVV10 (U = 3 eV on W)", "starting_structure": "a calculated one, made by putting other elements into a structure from the Materials Project or the Crystallography Open Database and relaxing it with the learned potential PET-OMat"}, "ground_state": {"method": "r²SCAN+U+rVV10", "program": "dft", "energy_above_hull_meV_per_atom": 23, "magnetic_order": "antiferromagnetic"}, "notes_on_the_results": {"notes": ["In the calculated order, spins are opposed in all of the W–W pairs at 3.71 Å. The real crystal's pattern can be another.", "It isn't an altermagnet, since a translation takes one spin's atoms to the other's, which makes the two spins' bands the same at every k-point. None of the orders that were searched is one.", "The remaining notes are on the crystal's structure and ground state.", "The crystal's relaxation began in space group Immm with 10 atoms in the primitive cell, and didn't keep that symmetry.", "A U works against bonds between atoms of Mo or W, and favours moments in their place. In this crystal, atoms of Mo or W have moments, and their polyhedra share edges or faces. Not all such neighbours really bond. But if these do, their moments, their couplings and the gap may be false, and a form with shorter bonds may be more stable.", "The gap in r²SCAN+U+rVV10 may be too narrow, but a U on Mo or W can also open a gap in a crystal that is really a metal."]}}